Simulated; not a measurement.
{"formula": "Al2CO", "space_group": "Pna2_1", "property": "band gap under pressure", "method": {"name": "r²SCAN, from cells of slightly less and more volume with the shape and atoms relaxed, at 0 K", "program": "dft", "known_error": "In our tests of r²SCAN on nine mostly stiff crystals without moments, the gap's dE/d ln V was on average 1.0 eV from the measured one and its dE/dP 7 meV per GPa, though a soft crystal's error per GPa can be many times that."}, "notes": ["The remaining notes are on the crystal's structure and ground state.", "The gap in r²SCAN is typically 20 to 30% too narrow, by our tests."], "structure": {"cell": {"a": 5.603, "b": 6.259, "c": 5.073}, "sites": [["Al", "4a", 0.0771, 0.1336, 0], ["Al", "4a", 0.0805, 0.618, 0.0049], ["C", "4a", 0.1015, 0.6236, 0.3842], ["O", "4a", 0.0795, 0.1239, 0.3819]], "relaxed_in": "r²SCAN", "starting_structure": "a calculated one from the Alexandria database"}, "values": {"gap_slope_with_pressure_meV_per_GPa": 39.3, "gap_slope_with_log_volume_eV": -6.48, "least_direct_gap_slope_with_log_volume_eV": -7.24, "hydrostatic_bulk_modulus_GPa": 165}, "ground_state": {"method": "r²SCAN", "program": "dft", "energy_above_hull_meV_per_atom": 82, "band_gap_eV": 3.34, "magnetic_order": "none"}, "notes_on_the_results": {"notes": ["With 2% less and more volume (steps of 0.02 in ln V), and the shape and atoms relaxed, the pressure changes by +3.42 and −3.17 GPa, which is a bulk modulus of 165 GPa. Each 1% of volume changes a by 0.28%, b by 0.34% and c by 0.38%.", "The r²SCAN gap changes by +131 meV when squeezed and by −128 meV when stretched, so dE/d ln V is −6.48 eV and dE/dP is 39.3 meV per GPa.", "The least direct gap changes by +141 meV when squeezed and by −148 meV when stretched, so its dE/d ln V is −7.24 eV and its dE/dP is 43.9 meV per GPa."]}, "run_times": {"this_property": ["r²SCAN relaxation in a fixed cell, 8 runs (16 atoms, 240 k-points): from 9 s (1 step) to 18 s (4 steps) on 16 vCPUs (AMD EPYC), summing to 1.7 min.", "r²SCAN single point with band energies, 3 runs (16 atoms): from 15 s (54 k-points, bands at 57 k-points) to 15 s (48 k-points, bands at 60 k-points) on 4 vCPUs (AMD EPYC), summing to 45 s.", "Together these used 30 vCPU-minutes."]}}